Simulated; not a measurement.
{"formula": "ScIn3", "space_group": "Pm-3m", "property": "relaxed structure and formation energy", "method": {"name": "r²SCAN", "program": "dft", "known_error": "On alloys and other crystals with few anions or none in our tests, it missed measured formation enthalpies by 0.05 eV per atom and volumes by 1.5% on average."}, "notes": ["A learned potential took the relaxation's first steps, and DFT finished it. No distortion of lower symmetry was looked for, except any that an order of spins or orbitals brings, so the crystal may be unstable against one.", "The hull is built from a list of measured and predicted phases of these elements, in the same method. Most of those were relaxed by a learned potential and then loosely by DFT, which in a few left the potential's cell as it was.", "In our tests the cohesive energies of 22 transition metals missed by 0.4 eV per atom on average, and a compound carries its elements' errors in proportion.", "The states at the Fermi level are averaged over about 0.1 eV.", "Our list of phases has no other structure of this formula, so none was compared."], "values": {"formation_energy_eV_per_atom": -0.396, "energy_above_hull_meV_per_atom": 0, "cohesive_energy_eV_per_atom": 3.2, "band_gap_eV": 0.0, "states_at_fermi_level_per_eV_per_atom": 0.52, "unenhanced_sommerfeld_coefficient_mJ_per_K2_per_mol_of_atoms": 1.22, "density_g_per_cm3": 7.14, "volume_Å3_per_atom": 22.65, "magnetic_order": "none", "dimensions_of_bonding": 3, "is_polar": false, "nearest_neighbours_Å": {"Sc–In": 3.18}, "neighbours": {"Sc": "12 In at 3.18 Å [cuboctahedron]", "In": "4 Sc at 3.18 Å and 8 In at 3.18 Å [cuboctahedron]"}, "lowest_mixture_of_other_formulas": [{"formula": "ScIn4", "space_group": "Im-3m", "share_of_atoms": 0.625, "formation_energy_eV_per_atom": -0.324, "structure_is_from": "our own calculations"}, {"formula": "ScIn2", "space_group": "Cmmm", "share_of_atoms": 0.375, "formation_energy_eV_per_atom": -0.467, "structure_is_from": "the Materials Project"}], "energy_above_that_mixture_meV_per_atom": -18}, "measured": ["Measured at an unlisted temperature: a = 4.460 Å (Yatsenko et al., Journal of the Less-Common Metals 90, 95, 1983; COD 1539387). The relaxed volume is 2.1% larger.", "Measured: volume 22.18 Å³/atom (diffraction)."], "structure": {"cell": {"a": 4.491}, "sites": [["Sc", "1a", 0, 0, 0], ["In", "3c", 0, 0.5, 0.5]], "relaxed_in": "r²SCAN", "before_relaxation": {"source": "a measured one from the Crystallography Open Database", "space_group": "Pm-3m", "cell": {"a": 4.46}, "sites": [["Sc", "1a", 0, 0, 0], ["In", "3c", 0, 0.5, 0.5]]}}, "notes_on_the_results": {"notes": ["The formation energy is relative to hcp Sc (ferromagnetic in r²SCAN, unlike the real metal; the moments lower it by about 40 meV per atom) and tetragonal In.", "The relaxed crystal is itself among the listed phases, one from the Materials Project, and the Materials Project or the COD lists a sample in its space group.", "No lower state came from starting with parallel or opposed spins."]}, "run_times": {"relaxation_and_ground_state": ["r²SCAN single point, 8 runs: from 2 s (4 atoms, 500 k-points, light settings) to 23 s (8 atoms, 250 k-points, spin-polarised, light settings) on 4 vCPUs (AMD EPYC), summing to 68 s.", "r²SCAN relaxation (4 atoms, 500 k-points, 4 steps): 8 s on 4 vCPUs (AMD EPYC).", "r²SCAN relaxation (4 atoms, 2,916 k-points, 4 steps): 8 s on 16 vCPUs (AMD EPYC).", "r²SCAN single point with band energies (4 atoms, 500 k-points, bands at 118 k-points): 5 s on 4 vCPUs (AMD EPYC).", "Together these used 7.5 vCPU-minutes."]}}